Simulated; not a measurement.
{"formula": "FeCo5", "space_group": "P-62m", "property": "orbital make-up of the electronic states", "method": {"name": "r²SCAN, with Löwdin's projections of the states", "program": "our DFT code", "known_error": "In our tests on 61 crystals, our DFT code and VASP agreed within 0.05 eV on a centre and 1 point on a share nine times in ten, but another choice of orbitals often changes a share by 10 to 60% of itself, and typically moves a centre by 0.1 eV, or by 0.3 for an early metal's d and 0.7 for a metal's p."}, "notes": ["Our DFT code projects the states on free atoms' orbitals, made orthogonal by Löwdin's method, and our own script averages over energy, so counts and shares are approximate.", "A shell's centre is the mean energy of the middle 80% of its filled states, over all its element's atoms, and its marks are the means around their 10% and 90% points. Its count includes its share of the bonds, so a formally empty shell has one too.", "Energies are from the Fermi level, and states are counted down to −12 eV. A shell may have gaps between its marks, so its centre is a mean and needn't be a level. Weight in a distant band can pull a mark far out, and the centre too.", "Densities of states are of both spins, and are converged to about 5%, except beside narrow peaks and in dips. Those at the Fermi level are averaged over about 0.1 eV, so beside a steep edge they take in its tail.", "The rest of the states lies in shells that aren't named, such as most elements' outer s, or in no orbital, as between the atoms. Most metals' empty p shells aren't projected on, so their neighbours' counts and shares take in part of that weight.", "The remaining notes are on the crystal's structure and ground state.", "r²SCAN puts the magnetic metals Cr, Fe and Co too low in energy beside many of their compounds, so one that has been made can seem unstable, most of all where that element is among its competing phases.", "r²SCAN can give a metal moments that are too large, or that the real one lacks, and can choose the wrong order."], "caution": "The crystal's structure or ground state is in some doubt; see the notes after the results.", "values": {"filled_shells": {"Fe 3d": {"electrons_per_atom": 6.7, "centre_eV": -2.8, "lower_mark_eV": -5.0, "upper_mark_eV": -0.8}, "Co 3d": {"electrons_per_atom": 7.8, "centre_eV": -2.63, "lower_mark_eV": -4.8, "upper_mark_eV": -0.8}}, "states_at_the_fermi_level_per_eV_per_atom": 1.13, "mean_states_per_eV_per_atom_in_ranges_from_the_fermi_level": {"−1.5 to 0 eV": 1.37, "−0.3 to 0 eV": 1.07, "0 to 0.3 eV": 0.86, "0 to 1.5 eV": 0.88}, "shares_at_the_fermi_level_percent": {"Co 3d": 73, "Fe 3d": 17, "the rest": 10}, "states_at_the_fermi_level_per_eV_per_atom_of_its_element": {"Fe 3d": 1.12, "Co 3d": 0.99}}, "structure": {"cell": {"a": 4.285, "c": 4.097}, "sites": [["Fe", "1a", 0, 0, 0], ["Co", "2c", "1/3", "2/3", 0], ["Co", "3g", 0.3371, 0, 0.5]], "relaxed_in": "r²SCAN", "starting_structure": "a calculated one from the Alexandria database"}, "ground_state": {"method": "r²SCAN", "program": "our DFT code", "energy_above_hull_meV_per_atom": 131, "magnetic_order": "ferromagnetic"}, "notes_on_the_results": {"notes": ["Within 1.5 eV of the Fermi level the density of states, per eV and atom and averaged over about 0.1 eV, is highest (2.41) at −1.35 eV. Within 1.5 eV of the Fermi level it is lowest (0.70) at +0.90 eV.", "The remaining notes are on the crystal's structure and ground state.", "Another structure of this formula, one from Alexandria in space group Cmmm, lies 72 meV per atom below the crystal."]}, "run_times": {"this_property": ["Our DFT code, r²SCAN single point with density of states (6 atoms, 900 k-points, 5,184-point k-mesh for the density of states, spin-polarised): 34 s on 16 vCPUs (AMD EPYC)."]}}